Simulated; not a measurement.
{"material": "amorphous Sn₄₅In₄₂Zn₁₃ oxide", "nominal_atomic_percent": {"In": 15.79, "O": 62.41, "Sn": 16.92, "Zn": 4.89}, "how_its_cells_were_made": "The learned potential PET-MAD-S 1.6 cooled 6 melts of about 101 atoms (starting temperature 3400 to 3900 K) at 76 to 86 K/ps, with its pressure corrected to DFT's, to 45% of their starting temperature, and then to 300 K in a few ps. VASP, in r²SCAN+rVV10 without spin, then relaxed each glass's atoms and volume at 0 K. Springs kept the hot anions from pairing. So fast a quench leaves more disorder than a real glass has, and the composition may really crystallise or unmix.", "remarks": ["Some of these results are doubtful; see the notes after them."], "cell": "Number 2 of 5. One cell's values scatter about the glass's.", "atoms_in_the_cell": {"In": 16, "O": 63, "Sn": 17, "Zn": 5}, "structure": {"method": "A learned potential's quench, last relaxed in r²SCAN+rVV10 by our DFT code.", "cubic_cell_side_angstrom": 10.895, "positions_angstrom": {"In": [[0.8, 10.82, 0.8], [5.79, 9.8, 10.78], [0.63, 5.99, 4.73], [10.25, 8.33, 9.2], [5.67, 6.32, 1.51], [5.95, 1.99, 10.81], [0.87, 3.45, 2.61], [1.37, 2.41, 8.96], [8.48, 6.13, 4.02], [6.68, 0.87, 4.4], [9.41, 4.22, 9.05], [3.55, 0.99, 2.3], [4.7, 8.13, 7.98], [8.6, 9.23, 1.45], [3.29, 10.88, 8.76], [2.7, 7.63, 10.45]], "O": [[10.78, 10.48, 5.28], [7.97, 7.99, 5.56], [4.99, 1.77, 3.51], [2.43, 6.71, 3.94], [9.42, 1.87, 5.1], [5.35, 3.92, 7.62], [0.93, 3.85, 4.69], [0.06, 8.06, 4.55], [2.53, 2.64, 1.55], [9.69, 5.3, 5.46], [10.26, 6.15, 2.8], [4.98, 0.45, 0.95], [0.71, 1.42, 3.26], [7.09, 5.61, 5.89], [2.39, 10.19, 2.07], [5.6, 0.53, 9.27], [10.56, 9.61, 2.38], [0.25, 4.34, 7.74], [7.72, 10.64, 0.18], [3.07, 1.48, 5.28], [10.02, 1.17, 1.1], [0.78, 6.84, 9.76], [1.43, 5.02, 1.37], [8.91, 6.57, 8.6], [1.95, 9.47, 7.91], [6.91, 5.23, 0.06], [5.41, 10.05, 4.27], [1.43, 7.83, 1.28], [10.03, 9.24, 7.36], [4.98, 7.5, 5.98], [7.73, 10.7, 5.93], [2.14, 4.3, 9.61], [4.85, 4.2, 4.94], [8.59, 3.43, 7.28], [3.11, 1.96, 7.98], [5.22, 6.94, 3.5], [6.6, 8.06, 0.64], [1.05, 6.91, 6.69], [6.8, 8.93, 8.09], [7.93, 2.73, 10.3], [4.66, 3.5, 10.38], [9.7, 4.9, 0.1], [4.03, 9.12, 9.85], [4.45, 4.63, 2.2], [9.57, 3.37, 2.54], [8.26, 10.87, 3.23], [10.35, 10.18, 10.16], [9.39, 7.67, 0.22], [0.27, 1.71, 6.95], [4.6, 10.15, 7.13], [6.14, 6.57, 8.67], [7.22, 5.14, 2.68], [5.85, 1.7, 6.39], [8.37, 0.65, 8.29], [2.02, 0.78, 10.22], [6.87, 2.63, 1.76], [3.3, 6.76, 8.59], [3.99, 6.19, 0.23], [2.93, 4.84, 6.46], [2.33, 9.42, 4.86], [10.35, 2.39, 9.55], [7.23, 3.0, 4.49], [7.91, 8.14, 3.15]], "Sn": [[9.1, 0.96, 10.18], [1.44, 8.73, 3.13], [3.18, 4.32, 0.55], [10.88, 6.38, 0.9], [6.5, 0.01, 7.55], [1.79, 5.63, 8.07], [3.98, 6.04, 4.97], [5.79, 3.58, 3.19], [6.85, 3.67, 6.34], [7.51, 7.07, 7.27], [0.93, 8.91, 6.32], [9.58, 0.35, 6.69], [10.3, 3.46, 6.04], [6.27, 8.32, 4.47], [3.92, 2.92, 6.46], [8.19, 4.0, 1.13], [9.62, 1.41, 3.07]], "Zn": [[3.83, 10.54, 5.38], [7.65, 6.88, 10.25], [9.37, 9.27, 4.24], [5.37, 4.94, 9.33], [1.21, 1.15, 5.15]]}}, "density": {"method": "The volume that VASP's r²SCAN+rVV10 gave after the learned potential's quench.", "known_error": "It was 4% from the measured density (root mean square) in 45 oxide glasses and dense films.", "g_per_cm3": 6.66}, "thermal_conductivity": {"method": "Calculated by the harmonic theory of Allen and Feldman, in r²SCAN+rVV10 without spin, by our plane-wave PAW DFT code. That relaxed the cell's atoms again at its volume, to 0.003 eV/Å, and found its force constants by perturbation theory, at 500 eV and Γ. They were interpolated to 4×4×4 wavevectors, with the long-ranged forces of the Born charges. A mode's diffusivity sums its couplings to the others by the heat flux, and we gave that sum's delta function a Gaussian's standard deviation of 1 meV, which is four spacings of the lower half of the modes. The modes have Bose–Einstein statistics, and the structure is frozen at every temperature. Anharmonicity, the long free paths of sound waves, any electrons' heat and a film's interfaces are left out.", "known_error": "It usually reads low, and it failed its check on films. For about 55 bulk oxide glasses at room temperature, it gave a median 0.8 of the measured value, and 0.65 to 1.1 for eight in ten. About a quarter of those were measured as diffusivities, which we multiplied by our own heat capacities. For 19 oxide and nitride films the median was 0.8 too, but that range was 0.5 to 1.6, and it predicted the changes between one laboratory's films no better than assuming none. In–Zn and In–Ga–Zn oxides read 0.45 to 0.75, and no oxide of Hf or Zr could be checked. Other temperatures are nearly unchecked, and the cold values can be much lower still, as Si₃N₄'s was at 100 K.", "at_300_k_w_per_m_k": 0.839, "along_x_y_and_z_at_300_k_w_per_m_k": [0.817, 0.843, 0.856], "by_temperature_w_per_m_k": {"100 K": 0.468, "150 K": 0.619, "200 K": 0.721, "250 K": 0.791, "300 K": 0.839, "400 K": 0.897, "500 K": 0.928, "600 K": 0.947}}, "dielectric_response": {"method": "Perturbation theory in r²SCAN+rVV10 by our DFT code, on a shifted 2×2×2 mesh, with the ions' part from the harmonic modes at Γ. One soft mode can dominate that part in a cell.", "known_error": "These weren't themselves checked against measurements. In 356 oxide cells both constants were a median 2% above those of a method in VASP, whose static constant erred by about 25% against measured oxides. That one was 1.6 to 1.8 times too high for five of nine films with much La or Zr, and only 0.4 to 0.6 of the four highest measured constants, those of Nb₂O₅, SrTa₂O₆, LaLuO₃ and a bismuth borate.", "electronic_dielectric_constant": 4.42, "static_dielectric_constant": 16.4, "mean_born_charges_e": {"In": 3.33, "O": -2.12, "Sn": 4.05, "Zn": 2.25}}, "notes_on_the_results": {"remarks": ["1 of the 6 melts ended with crystallites or stacked layers, and is left out."]}, "run_times": ["r²SCAN+rVV10 relaxation, perturbation theory with a field and Allen–Feldman sums in our DFT code (101 atoms): 590 s on 16 vCPUs (AMD EPYC)."]}